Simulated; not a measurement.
{"formula": "BaV13O18", "space_group": "P1", "property": "refractive index and optical absorption", "method": {"name": "r²SCAN+U by independent particles, moved to HSE06's gap, without excitons, local fields, phonons or spin–orbit coupling", "program": "dft", "known_error": "We have no test on magnets, and in our tests on 54 other crystals with direct gaps over 1.2 eV, it missed the refractive index measured below the gap by 3% on average."}, "notes": ["HSE06 can hold up moments and open a false gap in a compound that is really a metal, as many with one d electron or a mixed valence are.", "The onsets share the error of HSE06's gap. In our tests on seven magnetic oxides of Ti or V, HSE06's gap was 0.9 to 2.2 eV wider than the measured one.", "The remaining notes are on the crystal's structure and ground state.", "In our tests on oxides, the gap in r²SCAN with a U missed measured ones by 0.5 eV on average, and was about as often too wide as too narrow.", "r²SCAN+U can choose the wrong magnetic order, or give one to a crystal that really has none.", "With a U, an order of the d orbitals can distort a crystal far more than it really does."], "caution": "Some of these results are doubtful; see the notes after them.", "structure": {"cell": {"a": 7.205, "b": 7.786, "c": 7.819, "alpha": 110.62, "beta": 107.99, "gamma": 107.72}, "sites": [["Ba", "1a", 0, 0, 0], ["V", "1a", 0.0744, 0.5134, 0.1891], ["V", "1a", 0.1263, 0.19, 0.6779], ["V", "1a", 0.2405, 0.5766, 0.6335], ["V", "1a", 0.3342, 0.9506, 0.573], ["V", "1a", 0.4002, 0.6309, 0.0528], ["V", "1a", 0.4379, 0.3215, 0.5112], ["V", "1a", 0.4988, 0.0067, 0.9941], ["V", "1a", 0.5608, 0.6785, 0.4842], ["V", "1a", 0.6001, 0.3535, 0.9405], ["V", "1a", 0.6676, 0.0575, 0.4292], ["V", "1a", 0.7667, 0.4245, 0.3627], ["V", "1a", 0.8732, 0.802, 0.3085], ["V", "1a", 0.9227, 0.4863, 0.8046], ["O", "1a", 0.0508, 0.669, 0.4512], ["O", "1a", 0.114, 0.3774, 0.9379], ["O", "1a", 0.1626, 0.0625, 0.4214], ["O", "1a", 0.2259, 0.7314, 0.8948], ["O", "1a", 0.2605, 0.4352, 0.3748], ["O", "1a", 0.3096, 0.0967, 0.835], ["O", "1a", 0.3832, 0.7844, 0.3257], ["O", "1a", 0.4084, 0.4561, 0.7835], ["O", "1a", 0.499, 0.8293, 0.7221], ["O", "1a", 0.5027, 0.1727, 0.2737], ["O", "1a", 0.5881, 0.5374, 0.2092], ["O", "1a", 0.6195, 0.2157, 0.667], ["O", "1a", 0.665, 0.8994, 0.1631], ["O", "1a", 0.742, 0.5654, 0.6185], ["O", "1a", 0.7855, 0.2624, 0.1064], ["O", "1a", 0.8269, 0.9375, 0.566], ["O", "1a", 0.8819, 0.6208, 0.0478], ["O", "1a", 0.9561, 0.3322, 0.5469]], "relaxed_in": "r²SCAN+U (U = 1 eV on V)", "starting_structure": "a measured one from the Crystallography Open Database"}, "values": {"refractive_index_at_long_wavelengths": 2.67, "electronic_permittivity": 7.13, "refractive_index_at_589_nm": 2.58, "refractive_index_at_589_nm_by_polarisation": {"at 10° from b": 2.74, "at 52° from a": 2.25, "at 37° from c": 2.84}, "birefringence_at_long_wavelengths": 0.347, "birefringence_at_589_nm": 0.592, "abbe_number": null, "onset_of_direct_absorption_at_1_per_μm_eV": 1.58, "onset_above_band_gap_eV": 0.16, "onset_of_direct_absorption_at_10_per_μm_eV": 1.7, "direct_absorption_at_589_nm_per_μm": 43, "efficiency_of_an_ideal_solar_cell_0.5_μm_thick_by_direct_absorption_percent": 27.2}, "ground_state": {"method": "r²SCAN+U", "program": "dft", "energy_above_hull_meV_per_atom": 2, "magnetic_order": "ferrimagnetic", "kind_of_order_is_decided_in_this_method": false}, "notes_on_the_results": {"notes": ["Every transition is moved up by 0.86 eV, which makes the least direct gap 1.56 eV, as in HSE06. The band gap in HSE06 is 1.43 eV, and without phonons nothing is absorbed between the two.", "The transition across r²SCAN+U's least direct gap, at Γ, is forbidden or nearly so: its Kane energy 2|p|²/m is under 0.01 eV. No transition at that point up to 3.0 eV higher has a mean Kane energy of 1 eV.", "The polarisations' onsets lie close together: their spread, from where one reaches 1 per μm to where all do, is 0.08 eV.", "Up to 9 eV, the mean ε₂, smoothed, has peaks of 11 at 2.0 eV and 2.9 at 5.3 eV.", "Light of 589 nm lies above the direct gap, so the index there is the real part of a complex one, which we haven't tested and which can change fast with the wavelength. The mean index doesn't rise from 656 nm to 486, where it is 3.77 and 1.21, so it has no Abbe number.", "Sunlight (AM1.5G) offers 31.8 mA/cm² above the band gap of 1.43 eV, of which a film 500 nm thick on a mirror, with no reflection at its front, absorbs 26.3. With only the radiative loss of a perfect absorber with that gap, a film's efficiency would be 27.2%. That is as uncertain as the absorption near the edge.", "The shift exceeds the gap that it corrects, so the strength of the absorption near the edge is uncertain. Where that absorption is strong, the index is uncertain too, even at long wavelengths. In a magnet one shift for all transitions is crude, and those within an ion's own shell, which colour many such crystals, are missing.", "The remaining notes are on the crystal's structure and ground state.", "Its volume ends 7% larger than in the measured structure from which it began, which is beyond the usual error.", "The crystal's relaxation began in space group R-3 with 32 atoms in the primitive cell, and didn't keep that symmetry.", "The magnetic order is undecided, since the runs disagree on how the lowest states rank."]}, "run_times": {"this_property": ["HSE06 single point with band energies (32 atoms, 3×3×3 k-mesh, bands at 4 k-points, spin-polarised): 29 min on 16 vCPUs (Intel Xeon).", "r²SCAN+U single point with independent-particle optics, 2 runs (32 atoms, 5×5×5 k-mesh, spin-polarised): 14 min (1 k-point for the optics, 110 empty bands) and 1.7 h (152 empty bands) on 16 vCPUs.", "Together these used 38 vCPU-hours."]}}